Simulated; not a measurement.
{"formula": "LaIrGe2", "space_group": "Cmcm", "property": "electric field gradients and quadrupole couplings", "method": {"name": "r²SCAN", "program": "dft", "known_error": "These runs use's own PAW data, which differ from the ground state's."}, "notes": ["The gradients are for atoms at rest. Vzz is the tensor's principal value of largest size. A coupling is the size of eQVzz/h, for the isotope's tabulated quadrupole moment Q (Stone, IAEA, INDC(NDS)-0833, 2021). A site's number counts its element's sites in the structure's order.", "Spin–orbit coupling is left out, which can move the gradients at and beside Ir. In our tests it moved some heavy elements' by next to nothing, and Bi's in Bi₂Se₃ by over half."], "caution": "Some of these results are doubtful; see the notes after them.", "values": {"sites": {"La": {"Vzz_1e21_V_per_m2": 4.17, "asymmetry": 0.25, "isotope": "139La", "quadrupole_coupling_size_MHz": 20.8, "highest_NQR_line_MHz": 4.42}, "Ir": {"Vzz_1e21_V_per_m2": -4.03, "asymmetry": 0.71, "Vzz_axis": "along b (towards a neighbouring Ge)", "isotope": "191Ir", "quadrupole_coupling_size_MHz": 79.6, "highest_NQR_line_MHz": 43.0}, "Ge1": {"Vzz_1e21_V_per_m2": 10.5, "asymmetry": 0.25, "isotope": "73Ge", "quadrupole_coupling_size_MHz": 49.8, "highest_NQR_line_MHz": 8.25}, "Ge2": {"Vzz_1e21_V_per_m2": -4.52, "asymmetry": 0.31, "isotope": "73Ge", "quadrupole_coupling_size_MHz": 21.4, "highest_NQR_line_MHz": 3.55}}}, "structure": {"cell": {"a": 4.401, "b": 17.304, "c": 4.382}, "sites": [["La", "4c", 0, 0.1093, 0.25], ["Ir", "4c", 0, 0.3202, 0.25], ["Ge", "4c", 0, 0.4594, 0.25], ["Ge", "4c", 0, 0.7499, 0.25]], "relaxed_in": "r²SCAN", "starting_structure": "a calculated one from the Open Quantum Materials Database"}, "ground_state": {"method": "r²SCAN", "program": "dft", "energy_above_hull_meV_per_atom": 0, "magnetic_order": "none"}, "notes_on_the_results": {"notes": ["At Ir, a coarser mesh of k-points changes the gradient by 11%.", "By Löwdin's projections in the DFT code, Ir's d orbitals hold 8.09 electrons, and dxy + dx²−y² − (dxz + dyz)/2 − dz² is −0.05, with z along the axis of Vzz. These counts move charge from anions to cations, so they compare only between sites with like neighbours, and to about 0.03 electron. A positive imbalance makes Vzz more positive, but uneven p orbitals, which aren't counted, often outweigh it.", "The gradient at Ir is less sure than the known error says.", "At La, Ge1 and Ge2, a coarser mesh of k-points may change the gradient by up to a quarter, or by 0.04 × 10²¹ V/m² where it is small.", "The remaining notes are on the crystal's structure and ground state.", "Learned potentials relaxed some other structures of this formula and put them higher, and DFT didn't calculate them, so one may still be lower."]}, "run_times": {"this_property": ["r²SCAN single point with electric field gradients (8 atoms, 2,560 k-points): 4.4 min on 4 vCPUs (Intel Xeon).", "r²SCAN single point with electric field gradients on a coarser k-mesh as a check (8 atoms, 1,188 k-points): 96 s on 4 vCPUs (Intel Xeon).", "r²SCAN single point (8 atoms, 512 k-points): 18 s on 4 vCPUs (AMD EPYC).", "Together these used 25 vCPU-minutes."]}}